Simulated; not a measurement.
{"formula": "Li4PdHfO6", "space_group": "C2", "property": "effective masses", "method": {"name": "r²SCAN without spin–orbit coupling or phonons, as the bare bands' conductivity masses, averaged over each edge's carriers at 300 K", "program": "The DFT code and BoltzTraP2 26.3.1"}, "notes": ["A carrier's mass is the harmonic mean over directions.", "The distance to the next band is the least at one k-point, among the states within 0.1 eV of the edge.", "Coordinates of k are in the reciprocal axes of the conventional cell.", "The remaining notes are on the crystal's structure and ground state.", "In our tests on compounds of Rh, Ir, Pd, Pt or Au with oxygen or a halogen, the gap in r²SCAN was typically 30 to 50% narrower than HSE06's, which may itself be too wide."], "caution": "Some of these results are doubtful; see the notes after them.", "structure": {"cell": {"a": 5.171, "b": 9.021, "c": 5.161, "beta": 108.59}, "sites": [["Li", "2a", 0, 0, 0], ["Li", "2a", 0, 0.305, 0], ["Li", "2a", 0, 0.622, 0], ["Li", "2b", 0, 0.4727, 0.5], ["Pd", "2b", 0, 0.1396, 0.5], ["Hf", "2b", 0, 0.8075, 0.5], ["O", "4c", 0.23, 0.977, 0.7398], ["O", "4c", 0.2455, 0.1448, 0.264], ["O", "4c", 0.2402, 0.2963, 0.7358]], "relaxed_in": "r²SCAN", "starting_structure": "a calculated one from the Open Quantum Materials Database"}, "values": {"electron_mass_mₑ": 2.5, "electron_masses_by_direction_mₑ": {"at 6° from [101]": 1.2, "along b": 3.7, "at 6° from [10−1]": 12}, "electron_density_of_states_mass_mₑ": 5.0, "effective_density_of_conduction_states_at_300_K_per_cm3": 2.8e+20, "conduction_bottom_at": "near k = (0.18, 1, 0.36)", "distance_to_the_next_conduction_band_eV": 0.16, "hole_mass_mₑ": 3.7, "hole_masses_by_direction_mₑ": {"at 4° from the normal to the ab plane": 2.5, "at 4° from a": 4.0, "along b": 6.4}, "hole_density_of_states_mass_mₑ": 7.0, "effective_density_of_valence_states_at_300_K_per_cm3": 4.7e+20, "valence_top_at": "near k = (0.49, 0, −0.53)", "distance_to_the_next_valence_band_eV": 0.12}, "ground_state": {"method": "r²SCAN", "program": "dft", "energy_above_hull_meV_per_atom": 23, "magnetic_order": "none"}, "notes_on_the_results": {"notes": ["HSE06 puts the conduction bottom at zone-boundary point k = (0, 1, 0.5), so the electrons' masses may differ from these."], "on_the_method": {"known_error": "We have no test on bands as narrow as its holes', whose masses depend strongly on the functional, and whose real carriers often hop as small polarons."}}, "run_times": {"this_property": ["r²SCAN single point with band energies, 5 runs (12 atoms, 100 k-points): from 10 s (bands at 150 k-points) to 27 s (bands at 320 k-points) on 16 vCPUs (Intel Xeon), summing to 83 s.", "r²SCAN single point with band energies (12 atoms, 100 k-points, bands at 2 k-points): 15 s on 4 vCPUs (Intel Xeon).", "BoltzTraP2, band interpolation and Boltzmann transport (12 atoms, 5 bands, 616 irreducible k-points): 10 s on 4 vCPUs (AMD EPYC).", "Together these used 24 vCPU-minutes."]}}